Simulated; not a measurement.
{"formula": "Ta2O5", "space_group": "Pbam", "property": "band gap under pressure", "method": {"name": "r²SCAN, from cells of slightly less and more volume with the shape and atoms relaxed, at 0 K", "program": "dft", "known_error": "In our tests of r²SCAN on nine mostly stiff crystals without moments, the gap's dE/d ln V was on average 1.0 eV from the measured one and its dE/dP 7 meV per GPa, though a soft crystal's error per GPa can be many times that."}, "notes": ["The slopes leave out spin–orbit coupling, which can change them.", "The remaining notes are on the crystal's structure and ground state.", "In a wide-gap oxide of Ti, V, Nb, Ta, Mo or W, the gap in r²SCAN is typically 0 to 15% below the measured edge of absorption, by our tests."], "caution": "The crystal's structure or ground state is in some doubt; see the notes after the results.", "values": {"gap_slope_with_pressure_meV_per_GPa": 84.9, "gap_slope_with_log_volume_eV": -1.84, "least_direct_gap_slope_with_log_volume_eV": -1.84, "hydrostatic_bulk_modulus_GPa": 21.7}, "structure": {"cell": {"a": 5.603, "b": 12.125, "c": 3.563}, "sites": [["Ta", "4g", 0.1471, 0.1424, 0], ["O", "2a", 0, 0, 0], ["O", "4g", -0.1177, 0.2281, 0], ["O", "4h", 0.2364, 0.618, 0.5]], "relaxed_in": "r²SCAN", "starting_structure": "a calculated one from the Materials Project"}, "ground_state": {"method": "r²SCAN", "program": "dft", "energy_above_hull_meV_per_atom": 114, "band_gap_eV": 3.56, "band_gap_with_spin_orbit_eV": 3.52, "magnetic_order": "none"}, "notes_on_the_results": {"notes": ["With 2% less and more volume (steps of 0.02 in ln V), and the shape and atoms relaxed, the pressure changes by +0.45 and −0.42 GPa, which is a bulk modulus of 21.7 GPa. Each 1% of volume changes a by 0.66%, b by 0.04% and c by 0.31%.", "The r²SCAN gap changes by +41 meV when squeezed and by −33 meV when stretched, so dE/d ln V is −1.84 eV and dE/dP is 84.9 meV per GPa.", "The gap stays direct, so the least direct gap has nearly the same slope.", "The remaining notes are on the crystal's structure and ground state.", "The crystal's relaxation moved far from the starting structure.", "The crystal lies 114 meV per atom above another structure of this formula, one built by analogy with a form of Nb₂O₅, in space group C2/c.", "Another structure of this formula, one from the Materials Project in space group C2/m, lies 101 meV per atom below the crystal."]}, "run_times": {"this_property": ["r²SCAN relaxation in a fixed cell, 8 runs (14 atoms, 160 k-points): from 6 s (1 step) to 16 s (5 steps) on 16 vCPUs (AMD EPYC), summing to 83 s.", "r²SCAN single point with band energies, 3 runs (14 atoms, bands at 36 k-points): from 12 s (48 k-points) to 13 s (40 k-points) on 4 vCPUs (AMD EPYC), summing to 37 s.", "Together these used 25 vCPU-minutes."]}}